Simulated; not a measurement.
{"material": "amorphous SnO₂", "defect": "Al in place of Sn", "method": "These results are calculated by density functional theory, in the hybrid HSE06 unless a key names another functional. The film is modelled by 6 periodic cells, with no surface, which were chosen from 8 for a low energy and a wide gap. First the learned potential PET-MAD-S 1.6 quenched them from the melt at about 60 K/ps, with springs to keep hot anions from pairing. r²SCAN then aged each by keeping whichever of over 100 local disturbances lowered it, and r²SCAN+rVV10 relaxed it to zero stress. Plain r²SCAN then relaxed its atoms once more. Each site is a random Sn atom of a cell. The film only relaxes about the defect, and isn't melted or annealed with it, so an impurity that was there during growth may be bonded otherwise. Our plane-wave PAW DFT code relaxed each charge at fixed volume and spin, first in r²SCAN (500 eV) from distorted starts and from the neighbouring charges' structures, and then in HSE06 (450 eV) from the best of those, at the k-point (¼, ¼, ¼), with Γ too for the band edges. Spin–orbit coupling and zero-point motion are left out. Charged cells have Kumagai and Oba's correction, and vertical levels that of Gake et al., both in our own code, with the film's dielectric constants from perturbation theory in r²SCAN, at Γ in one to three of its cells.", "known_error": "In our tests, mostly on vacancies, H and main-group guests in oxides and nitrides, a site's thermodynamic level in HSE06 moved by 0.05 eV in VASP at the same structures (root mean square), by 0.2 in a cell four times as large, and by 0.2 with 60% more starts, which moved a mean of six sites by 0.1. Most hardly moved, and a few by 1 eV or more. Those starts moved HSE06's vertical levels by 0.4 eV, and formation energies in both HSE06 and r²SCAN by 0.2, apart from two sites in Si₃N₄. Where we compared them, HSE06's gaps of such cells lay from about 1.5 eV under measured ones (SiO₂ and AlN) to about 1 over (Nb₂O₅), so whether a level near an edge is in a real film's gap isn't settled.", "check_against_measurements": "In HSE06, eleven vertical levels in amorphous oxides were 0.9 eV from measured absorption, photoemission and detrapping energies (root mean square), which misses our bar of 0.6, though an absorption also has the attraction that these leave out. The error in a change was 1.2 eV, against 2.1 for predicting none. HSE06's thermodynamic levels in two silicate glasses failed against redox potentials in melts: under 80% of pairs were in order, and changes were worse than predicting none. A melt compensates each charge and these cells don't, and the errors follow the defect's charge, by about 1 eV for each unit.", "definitions": "A level is the Fermi level at which two relaxed charges are equal in energy, whatever barrier lies between them. A vertical level keeps the atoms of its first charge, and has no attraction between electron and hole. Each method's edges are its own highest filled and lowest empty levels of the same cell with nothing added. They can be tail states, and they and the film's own traps can lie on the miscoordinated atoms that a fast quench leaves. U is the level at which a charge gains an electron less that at which it loses one. It is given only at sites where every carrier is on or beside the defect, and the spin on the Al changes in both steps with no bond between anions made or broken, so its mean needn't be the difference of the mean levels. A carrier counts as spread if under about half of it lies in a sphere of 15 atoms' volume. So small a cell can't hold a shallow, hydrogen-like state. A state with no unpaired electron is spin-restricted. Each method has its own state of each charge, which is the lowest that it found, except that one with a spread carrier has to be 0.7 eV lower to count, and one with a carrier trapped elsewhere 0.5 eV. Charges that weren't tried can be lower, as the film itself can trap further carriers. A bond is any contact within 0.45 Å of the covalent radii's sum that no third atom bridges at over 80°. Formation energies have the Fermi level at the method's own valence edge, and exchange atoms with fcc Al and grey Sn. They leave out what the glass itself gained, where undoing the defect shows a gain. If the Al held all the change, its formal valence would be the charge plus 4. An atom's spin or share is that in its Voronoi cell.", "charges_tried": ["0", "−1"], "site": "6 of 6", "place_angstrom": [2.78, 5.3, 5.3], "bonds_of_the_Sn_that_was_there_in_r2scan": "O at 2.03, O at 2.06, O at 2.08, O at 2.11, O at 2.17, O at 2.17 Å", "the_host_cells_atoms_by_number_of_bonds_in_r2scan": {"O": {"2": 8, "3": 61, "4": 1}, "Sn": {"5": 7, "6": 28}}, "structure_before_relaxing_made_from_the_r2scan_host": {"lattice_angstrom": [[11.036, -0.02, -0.331], [-0.02, 10.767, -0.171], [-0.331, -0.171, 11.378]], "positions_angstrom": {"O1": [4.85, 9.28, 6.89], "O2": [3.89, 9.91, 4.09], "O3": [2.71, 6.24, 3.47], "O4": [9.47, 9.41, 8.02], "O5": [6.16, 4.84, 8.57], "O6": [8.44, 7.43, 4.58], "O7": [1.76, 2.31, 2.91], "O8": [10.11, 1.2, 3.82], "O9": [5.57, 9.32, 1.49], "O10": [2.18, 9.19, 8.8], "O11": [1.41, 1.11, 9.73], "O12": [7.77, 2.54, 9.96], "O13": [6.33, 2.31, 7.04], "O14": [0.44, 9.58, 10.88], "O15": [3.7, 8.34, 10.75], "O16": [6.9, 0.8, 0.77], "O17": [3.95, 3.95, 4.07], "O18": [7.13, 0.04, 8.0], "O19": [1.82, 6.3, 9.83], "O20": [2.27, 10.71, 1.93], "O21": [5.94, 9.47, 9.78], "O22": [2.13, 7.87, 5.91], "O23": [10.85, 1.7, 0.72], "O24": [-0.2, 7.07, 3.4], "O25": [8.54, 2.58, 1.86], "O26": [10.04, 9.32, 5.06], "O27": [0.37, 2.41, 6.87], "O28": [5.15, 2.22, 10.38], "O29": [0.41, 4.64, 2.21], "O30": [4.96, 6.5, 1.28], "O31": [3.71, 0.07, 11.08], "O32": [8.27, 8.08, 1.56], "O33": [3.18, 2.52, 0.39], "O34": [0.71, 10.38, 7.2], "O35": [2.19, 5.55, 7.22], "O36": [7.56, 7.76, 10.46], "O37": [3.95, 7.14, 8.32], "O38": [6.51, 0.27, 5.11], "O39": [2.63, 3.28, 8.81], "O40": [7.45, 5.03, 0.3], "O41": [5.82, 8.35, 4.37], "O42": [4.09, 4.14, 6.58], "O43": [0.75, 4.85, 5.16], "O44": [4.21, 1.64, 5.51], "O45": [4.13, 0.46, 8.41], "O46": [6.8, 5.04, 5.98], "O47": [0.28, 3.77, 10.74], "O48": [0.1, 4.55, 8.33], "O49": [8.9, 5.67, 9.53], "O50": [8.75, 3.62, 7.44], "O51": [8.96, 1.18, 6.1], "O52": [8.42, 10.25, 10.65], "O53": [2.62, 5.11, 1.09], "O54": [7.68, 7.57, 7.45], "O55": [9.31, 3.83, 4.5], "O56": [1.39, 0.34, 4.61], "O57": [9.99, 1.33, 8.86], "O58": [6.19, 5.39, 3.31], "O59": [2.34, 7.82, 1.09], "O60": [9.43, 5.92, 6.42], "O61": [4.3, 4.95, 10.26], "O62": [8.78, 5.51, 2.22], "O63": [4.53, 6.48, 5.41], "O64": [-0.05, 7.38, 8.27], "O65": [10.6, 9.62, 1.99], "O66": [6.87, 2.84, 3.99], "O67": [7.91, 10.31, 2.98], "O68": [4.86, 1.07, 2.82], "O69": [10.82, 6.63, 0.1], "O70": [5.52, 3.57, 1.5], "Sn71": [4.28, 5.11, 2.45], "Sn72": [-0.12, 5.76, 9.91], "Sn73": [5.42, 0.49, 6.83], "Sn74": [8.78, 6.56, 0.27], "Sn75": [3.81, 5.01, 8.33], "Sn76": [3.31, 1.68, 9.77], "Sn77": [8.8, 1.57, 0.14], "Sn78": [7.35, 4.09, 2.28], "Sn79": [3.29, 6.45, 11.25], "Sn80": [0.55, 2.72, 8.95], "Sn81": [5.83, 10.04, 3.29], "Sn82": [1.43, 3.25, 1.09], "Sn83": [8.2, 1.77, 7.95], "Sn84": [-0.12, 0.58, 5.96], "Sn85": [6.14, 3.91, 10.3], "Sn86": [9.55, 7.96, 6.49], "Sn87": [3.93, 8.38, 5.34], "Sn88": [5.52, 3.35, 5.45], "Sn89": [7.88, 5.45, 7.72], "Sn90": [11.24, 10.25, 8.74], "Sn91": [9.36, 8.68, 3.19], "Sn92": [6.6, 6.61, 4.8], "Sn93": [8.15, 1.3, 4.24], "Sn94": [7.17, 9.48, 0.36], "Sn95": [10.37, 4.1, 6.19], "Sn96": [4.18, 9.2, 8.94], "Sn97": [0.42, 0.61, 2.7], "Sn98": [1.91, 7.44, 7.88], "Sn99": [3.13, 1.02, 3.88], "Sn100": [5.05, 1.63, 0.93], "Sn101": [2.59, 9.67, 0.28], "Sn102": [7.71, 9.14, 8.89], "Sn103": [1.22, 6.54, 2.03], "Sn104": [10.31, 5.11, 3.42], "Al105": [2.78, 5.3, 5.3]}}, "gap_in_hse06_ev": 2.37, "gap_in_r2scan_ev": 1.29, "levels": [{"charges": "0/−1", "above_valence_edge_in_hse06_ev": 0.76, "below_conduction_edge_in_hse06_ev": 1.61, "above_valence_edge_in_r2scan_ev": 0.06, "notes_on_hse06": ["Here the spin changes on the atoms beside the Al, and hardly on the Al itself."]}], "vertical_levels": [{"from_charge": "0", "to_charge": "−1", "above_valence_edge_in_hse06_ev": 2.51, "below_conduction_edge_in_hse06_ev": -0.14, "notes_on_hse06": ["Here it lies within the conduction band."]}], "states_in_hse06": [{"charge": "0", "unpaired_electrons": 1, "carriers": "on or beside the defect", "lowest_of_the_charges_tried_at_fermi_levels": "below 0.76 eV", "formation_energy_in_r2scan_ev": -1.82, "bonds_of_the_added_Al": "O at 1.79, O at 1.82, O at 1.84, O at 1.86, O at 1.91 Å", "atoms_with_most_spin": [{"atom": "O35", "spin": 0.73, "from_the_added_atom_angstrom": 1.9, "bonds": "Al at 1.91, Sn at 2.10, Sn at 2.25 Å"}, {"atom": "O37", "spin": 0.2, "from_the_added_atom_angstrom": 3.4, "bonds": "Sn at 2.02, Sn at 2.06 Å"}], "other_minima": [{"uncorrected_energy_over_this_in_hse06_ev": -0.21, "unpaired_electrons": 1, "carriers": "some trapped elsewhere in the film"}], "unpaired_electrons_tried_in_either_method": [1], "starts": {"HSE06": 3, "r²SCAN": 12}, "largest_force_ev_per_angstrom": 0.05, "relaxed_positions_of_atoms_that_moved_over_0.15_angstrom": {"O1": [4.86, 9.22, 7.03], "O2": [3.94, 9.69, 4.23], "O3": [2.07, 5.99, 3.5], "O5": [6.21, 4.77, 8.76], "O6": [8.48, 7.73, 4.67], "O7": [1.63, 2.41, 2.79], "O8": [10.07, 1.0, 3.81], "O9": [5.65, 9.16, 1.52], "O13": [6.44, 2.24, 6.88], "O17": [3.93, 3.43, 3.85], "O24": [-0.44, 7.0, 3.22], "O25": [8.67, 2.71, 1.8], "O26": [10.25, 9.32, 5.07], "O29": [0.01, 4.63, 2.0], "O30": [4.72, 6.28, 1.65], "O34": [0.79, 10.53, 7.25], "O37": [3.93, 6.89, 8.04], "O38": [6.54, -0.03, 5.16], "O40": [7.63, 5.13, 0.45], "O41": [5.82, 7.93, 4.38], "O42": [4.21, 3.94, 6.69], "O43": [0.46, 5.26, 5.31], "O44": [4.32, 1.54, 5.49], "O46": [6.68, 5.21, 6.05], "O48": [0.21, 4.63, 8.22], "O53": [2.33, 5.13, 1.04], "O55": [9.48, 3.59, 4.5], "O56": [1.51, 0.57, 4.57], "O58": [5.92, 4.96, 3.64], "O60": [9.26, 5.96, 6.38], "O62": [8.3, 5.51, 3.07], "O63": [3.89, 6.21, 5.04], "O66": [6.91, 2.62, 4.03], "O68": [4.83, 0.89, 2.74], "O69": [10.77, 6.75, -0.06], "O70": [5.83, 3.43, 1.16], "Sn71": [3.94, 5.3, 3.13], "Sn74": [8.77, 6.68, 0.04], "Sn75": [4.0, 4.89, 8.33], "Sn78": [7.26, 3.91, 2.42], "Sn79": [3.25, 6.33, 11.42], "Sn81": [5.75, 9.78, 3.36], "Sn85": [6.14, 3.89, 10.58], "Sn87": [4.07, 8.17, 5.5], "Sn92": [7.07, 6.38, 4.52], "Sn93": [8.12, 1.07, 4.37], "Sn96": [4.18, 9.43, 9.1], "Sn98": [1.94, 7.41, 8.05], "Sn99": [3.19, 1.38, 3.82], "Sn103": [0.99, 6.52, 1.87], "Al105": [2.06, 6.08, 5.32]}}, {"charge": "−1", "unpaired_electrons": 0, "lowest_of_the_charges_tried_at_fermi_levels": "above 0.76 eV", "formation_energy_in_r2scan_ev": -1.76, "correction_included_in_hse06_ev": 0.25, "bonds_of_the_added_Al": "O at 1.82, O at 1.82, O at 1.85, O at 1.87, O at 1.89 Å", "unpaired_electrons_tried_in_either_method": [0], "starts": {"HSE06": 2, "r²SCAN": 9}, "largest_force_ev_per_angstrom": 0.023, "relaxed_positions_of_atoms_that_moved_over_0.15_angstrom": {"O2": [3.93, 9.76, 4.13], "O3": [2.09, 6.03, 3.55], "O5": [6.22, 4.86, 8.77], "O6": [8.45, 7.75, 4.66], "O7": [1.65, 2.39, 2.81], "O8": [10.07, 1.02, 3.81], "O9": [5.65, 9.19, 1.49], "O13": [6.45, 2.23, 6.87], "O17": [3.93, 3.45, 3.88], "O24": [-0.46, 7.01, 3.24], "O25": [8.64, 2.7, 1.8], "O26": [10.24, 9.33, 5.07], "O29": [0.03, 4.63, 2.05], "O30": [4.72, 6.3, 1.63], "O34": [0.81, 10.53, 7.23], "O38": [6.54, 0.02, 5.14], "O40": [7.61, 5.14, 0.44], "O41": [5.8, 7.97, 4.28], "O42": [4.27, 3.94, 6.77], "O43": [0.47, 5.25, 5.31], "O46": [6.68, 5.23, 6.02], "O53": [2.37, 5.13, 1.11], "O55": [9.48, 3.58, 4.52], "O56": [1.5, 0.55, 4.57], "O58": [5.91, 4.99, 3.58], "O60": [9.26, 5.97, 6.37], "O62": [8.3, 5.52, 3.06], "O63": [3.95, 6.22, 5.03], "O66": [6.9, 2.66, 4.02], "O68": [4.87, 0.94, 2.73], "O69": [10.77, 6.73, -0.02], "O70": [5.81, 3.44, 1.12], "Sn71": [3.93, 5.31, 3.1], "Sn74": [8.76, 6.68, 0.04], "Sn78": [7.24, 3.94, 2.38], "Sn79": [3.23, 6.34, 11.43], "Sn81": [5.78, 9.84, 3.32], "Sn85": [6.1, 3.91, 10.53], "Sn87": [4.04, 8.22, 5.37], "Sn92": [7.03, 6.41, 4.48], "Sn93": [8.13, 1.13, 4.36], "Sn99": [3.21, 1.32, 3.83], "Sn103": [0.99, 6.52, 1.92], "Al105": [2.11, 6.04, 5.41]}}]}